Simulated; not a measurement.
{"formula": "Ca2Cu2Ag", "space_group": "C2/c", "property": "vacancy", "of": {"defect": "Ag vacancy", "ends_as": "Cu on Ag's site beside a vacancy of Cu", "charge": 0}, "method": {"name": "r²SCAN supercell, relaxed in a fixed cell", "program": "dft", "known_error": "In 25 pure metals the vacancy's energy was 0.3 eV from the measured one on average and up to 1.1 eV off; no alloy or metallic compound was checked, and of magnetic compounds only two oxides, whose O vacancies were 0.3 and 0.9 eV too high."}, "notes": ["It is in a supercell of 60 atoms that repeats every 9.8 Å.", "In the compound the chemical potential of Ag is at most its element's, and wherever it is lower, the vacancy costs less by as much."], "values": {"formation_energy_with_its_atom_put_in_its_element_eV": 0.86, "the_same_with_no_atom_moved_eV": 1.51, "element_as": "fcc Ag (space group Fm-3m)", "change_of_net_moment_muB": 0.0}, "structure": {"cell": {"a": 9.823, "b": 5.622, "c": 7.914, "beta": 104.15}, "sites": [["Ca", "8f", 0.1472, 0.1445, 0.1462], ["Cu", "8f", 0.1421, 0.3561, 0.5029], ["Ag", "4e", 0, 0.6437, 0.25]], "relaxed_in": "r²SCAN", "starting_structure": "a calculated one from the Alexandria database"}, "ground_state": {"method": "r²SCAN", "program": "dft", "energy_above_hull_meV_per_atom": 42, "magnetic_order": "none"}, "notes_on_the_results": {"notes": ["Relaxing moves the nearest atoms: 4 Cu by 0.02 to 2.44 Å inwards. One Cu atom moves into the empty site and leaves its own, so the defect is an antisite beside a vacancy of Cu. The distances that shorten by 0.4 Å or more, to under 3.6 Å, are 1 Cu–Cu from 5.33 to 2.47 Å, 1 Cu–Cu from 4.28 to 2.48 Å, 1 Cu–Cu from 3.22 to 2.53 Å, 2 Ca–Cu from 5.25 to 3.17 Å and 2 Ca–Cu from 5.23 to 3.38 Å.", "A learned potential (PET-OMat) gave DFT its first guess. It also pushed the atoms around this vacancy to look for other minima, and the lowest that it reached in that way led DFT to the form that counts. Such a search can miss a still lower one. Also relaxed: the same site from its first guess, 0.61 eV higher (its largest move is Cu's 0.11 Å). That comparison is only on the relaxation's coarser k-points."]}, "run_times": {"this_property": ["The learned potential PET-OMat, relaxations of a supercell with a vacancy (59 atoms, 1 defect position): 55 s on 16 vCPUs (AMD EPYC).", "r²SCAN relaxation in a fixed cell, 3 runs (12 k-points, 5 steps): from 42 s (59 atoms) to 53 s (60 atoms) on 16 vCPUs (AMD EPYC), summing to 2.4 min.", "r²SCAN single point, 7 runs: from 37 s (10 atoms, 720 k-points) to 3.2 min (59 atoms, 120 k-points) on 16 vCPUs, summing to 13 min.", "r²SCAN single point (10 atoms, 72 k-points): 16 s on 4 vCPUs (Intel Xeon).", "Together these used 4.3 vCPU-hours.", "Its runs, timed or not, include those on the perfect crystal, but not any shared ones behind its element's energy."]}}